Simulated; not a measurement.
{"formula": "Na2TiPoO6", "space_group": "R3", "property": "spin–orbit splittings at the band edges", "method": {"name": "r²SCAN with spin–orbit coupling", "program": "dft", "known_error": "In our tests on 11 semiconductors with no atom heavier than tellurium, r²SCAN's split-off energies were typically 5% under the measured ones (in Carrier and Wei, arXiv:cond-mat/0403409), while its gaps are usually too narrow, and its spin splittings have had only one test against measurement (Sakano et al., arXiv:1205.3005)."}, "notes": ["The bands, and so the gap, were made self-consistent with spin–orbit coupling, with no atom moved.", "Coordinates of k are in the reciprocal axes of the conventional cell.", "The remaining notes are on the crystal's structure and ground state.", "Nearly all the compounds of Po from which the hull is built are copies of like elements' compounds, so a missing competing phase is likelier than usual."], "caution": "The crystal's structure or ground state is in some doubt; see the notes after the results.", "values": {"r²SCAN_gap_without_the_coupling_eV": 1.89, "r²SCAN_gap_with_the_coupling_eV": 1.92, "valence_top_at": "near k = (0.45, −0.24, 0.16)", "conduction_bottom_at": "Γ", "valence_spin_splitting_meV": 12, "conduction_spin_splitting_meV": 0, "conduction_spin_splitting_coefficient_α_eV_Å": "under 0.05"}, "structure": {"cell": {"a": 5.364, "c": 15.758}, "sites": [["Na", "3a", 0, 0, 0], ["Na", "3a", 0, 0, 0.2805], ["Ti", "3a", 0, 0, 0.4859], ["Po", "3a", 0, 0, 0.7954], ["O", "9b", 0.0244, 0.3976, 0.0668], ["O", "9b", 0.0585, 0.7212, 0.5439]], "relaxed_in": "r²SCAN", "starting_structure": "a guess, made by putting other elements into another crystal's structure, with its cell estimated from like compounds, by learned potentials and a fit to DFT's volumes"}, "ground_state": {"method": "r²SCAN", "program": "dft", "energy_above_hull_meV_per_atom": 25, "magnetic_order": "none"}, "notes_on_the_results": {"notes": ["Without the coupling, neither edge is a threefold level that lies clear of the other bands, so no split-off energy is given.", "Spins at the valence edge: the band's two branches lie 12 meV apart. The edge is a valley away from the k-points at which time reversal makes them meet, so it has no linear coefficient.", "Spins at the conduction edge: the band's two branches lie within 1 meV of each other. Near Γ they have no splitting that is linear in k, or one with a coefficient under 0.05 eV Å. The fit gives about 0.022, which is too small to be resolved here.", "The remaining notes are on the crystal's structure and ground state.", "Spin–orbit coupling narrows the gap in r²SCAN little, if at all. In our tests on such compounds of Pb, Bi or Po, that gap was typically 20 to 30% narrower than HSE06's, which may itself be too wide."]}, "run_times": {"this_property": ["r²SCAN+SOC single point with band energies (10 atoms, 81 k-points, with a search for the band edges over many further k-points): 1.7 min on 16 vCPUs (Intel Xeon)."]}}